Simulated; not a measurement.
{"formula": "La2CuIn8", "space_group": "P4/mmm", "property": "relaxed structure and formation energy", "method": {"name": "r²SCAN", "program": "dft", "known_error": "On alloys and other crystals with few anions or none in our tests, it missed measured formation enthalpies by 0.05 eV per atom and volumes by 1.5% on average. Its competing phases and elements may have used any of our builds. Put on one zero, their energies agreed within 0.13 meV per atom in nine of ten, but about one magnetic run in fifty ended in another state."}, "notes": ["A learned potential took the relaxation's first steps, and DFT finished it. No distortion of lower symmetry was looked for, except any that an order of spins or orbitals brings, so the crystal may be unstable against one.", "The hull is built from a list of measured and predicted phases of these elements, in the same method. Most of those were relaxed by a learned potential and then loosely by DFT, which in a few left the potential's cell as it was.", "In our tests the cohesive energies of 22 transition metals missed by 0.4 eV per atom on average, and a compound carries its elements' errors in proportion.", "The states at the Fermi level are averaged over about 0.1 eV.", "A label such as In1 counts that element's sites, in the structure's order.", "The formation energy is relative to double hcp La, fcc Cu and tetragonal In.", "Our list of phases has no other structure of this formula, so none was compared."], "values": {"formation_energy_eV_per_atom": -0.439, "energy_above_hull_meV_per_atom": 17, "cohesive_energy_eV_per_atom": 3.25, "band_gap_eV": 0.0, "states_at_fermi_level_per_eV_per_atom": 0.41, "unenhanced_sommerfeld_coefficient_mJ_per_K2_per_mol_of_atoms": 0.96, "density_g_per_cm3": 7.48, "volume_Å3_per_atom": 25.44, "magnetic_order": "none", "dimensions_of_bonding": 3, "is_polar": false, "nearest_neighbours_Å": {"Cu–In": 2.8, "In–In": 2.94, "La–In": 3.33}, "neighbours": {"La": "12 In (4 at 3.33, 4 at 3.36 and 4 at 3.37 Å)", "Cu": "8 In at 2.80 Å [cube]", "In1": "4 La at 3.36 Å and 8 In (4 at 3.37 and 4 at 3.38 Å) [cuboctahedron]", "In2": "8 In (4 at 3.30 and 4 at 3.38 Å) and 4 La at 3.37 Å [cuboctahedron]", "In3": "2 Cu at 2.80 Å, 7 In (1 at 2.94, 2 at 3.30 and 4 at 3.37 Å) and 2 La at 3.33 Å"}, "shortest_distances_of_other_pairs_Å": {"La–Cu": 3.79}, "lowest_mixture_of_other_formulas": [{"formula": "LaIn3", "space_group": "P6_3/mmc", "share_of_atoms": 0.727, "formation_energy_eV_per_atom": -0.598, "structure_is_by_analogy": true}, {"formula": "CuIn2", "space_group": "Fm-3m", "share_of_atoms": 0.273, "formation_energy_eV_per_atom": -0.078, "structure_is_by_analogy": true}], "energy_above_that_mixture_meV_per_atom": 17}, "structure": {"cell": {"a": 4.768, "c": 12.307}, "sites": [["La", "2g", 0, 0, 0.308], ["Cu", "1a", 0, 0, 0], ["In", "2e", 0, 0.5, 0.5], ["In", "2h", 0.5, 0.5, 0.3049], ["In", "4i", 0, 0.5, 0.1195]], "relaxed_in": "r²SCAN", "before_relaxation": {"source": "a calculated one from the Alexandria database", "space_group": "P4/mmm", "cell": {"a": 4.79, "c": 12.465}, "sites": [["La", "2g", 0, 0, 0.3062], ["Cu", "1a", 0, 0, 0], ["In", "2e", 0, 0.5, 0.5], ["In", "2h", 0.5, 0.5, 0.3058], ["In", "4i", 0, 0.5, 0.1213]]}}, "notes_on_the_results": {"notes": ["The relaxed crystal is itself among the listed phases, one from Alexandria.", "No lower state came from starting with parallel or opposed spins."]}, "run_times": {"relaxation_and_ground_state": ["The learned potential PET-MAD, first guess at the structure, which DFT may not use (11 atoms): 14 s on 4 vCPUs (Intel Xeon).", "r²SCAN single point, 10 runs: from 13 s (11 atoms, 128 k-points, spin-polarised, light settings) to 80 s (22 atoms, 64 k-points, spin-polarised, light settings) on 4 vCPUs, summing to 5.2 min.", "r²SCAN relaxation, 2 runs (11 atoms): 54 s (128 k-points, 5 steps) and 1.7 min (324 k-points, 4 steps) on 4 vCPUs (AMD EPYC).", "r²SCAN single point with band energies (11 atoms, 192 k-points, bands at 102 k-points): 33 s on 4 vCPUs (Intel Xeon 6975P-C).", "Together these used 34 vCPU-minutes."]}}